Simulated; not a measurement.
{"formula": "Sb3Te", "space_group": "Cmcm", "property": "electron–phonon coupling and superconductivity", "method": {"name": "An attempt at harmonic phonons and their coupling to the electrons by linear response in r²SCAN, without spin–orbit coupling", "program": "dft", "known_error": "In our tests, several metals that have been made had an imaginary phonon in PBEsol, and of the 48 that didn't, three had one in r²SCAN."}, "notes": ["The second relaxation and the linear response have no dispersion forces."], "structure": {"cell": {"a": 8.911, "b": 8.964, "c": 6.134}, "sites": [["Sb", "4c", 0, 0.0183, 0.25], ["Sb", "8g", 0.2395, 0.24, 0.25], ["Te", "4c", 0, 0.4983, 0.25]], "relaxed_in": "r²SCAN+rVV10", "starting_structure": "a calculated one from the Alexandria database"}, "values": {"electron_phonon_coupling_lambda": null, "superconducting_temperature_K": null}, "ground_state": {"method": "r²SCAN+rVV10", "program": "dft", "energy_above_hull_meV_per_atom": 93, "magnetic_order": "none"}, "notes_on_the_results": {"notes": ["No value is given. In r²SCAN it has an imaginary harmonic phonon, of 7.7i meV at Γ. The crystal may distort, or be held by its atoms' own motion, or the functional may be wrong. In that phonon, Sb has 100% of the atoms' mean square displacement. That displacement is 100% along c. Of the mean square motion between Sb and its nearest neighbours (Sb), 74% is along the bonds and the rest across them. For the linear response, the crystal was first relaxed again in r²SCAN, where its volume is 2.8% larger and its cell's proportions change by 3%."]}, "run_times": {"this_property": ["r²SCAN single point, 2 runs (8 atoms): 9 s (36 k-points) and 30 s (360 k-points) on 4 vCPUs (Intel Xeon).", "r²SCAN relaxation, 2 runs (8 atoms): 9 s (144 k-points, 10 steps) and 12 s (360 k-points, 9 steps) on 16 vCPUs (AMD EPYC).", "r²SCAN DFPT electron–phonon coupling with its ground state, Boltzmann resistivity and Eliashberg equations, stopped early after an imaginary phonon (8 atoms, 216 k-points, 8-point q-mesh): 3.5 min on 60 vCPUs (Intel Xeon).", "Together these used 3.6 vCPU-hours."]}}